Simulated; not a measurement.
{"formula": "CaMg6Zn6", "space_group": "P6/mmm", "property": "plasma frequency and Fermi velocity", "method": {"name": "r²SCAN", "program": "The DFT code and BoltzTraP2 26.3.1", "known_error": "In our tests on 28 metals, its plasma frequencies missed the measured ones by 13% in the median and were mostly too high, most of all in the magnets Fe and FeSn, at 1.7 and 2.6 times the measured."}, "notes": ["BoltzTraP2 interpolated the bands from 1140 irreducible k-points. The sums over the Fermi surface are at 300 K, without spin–orbit coupling. The plasma frequency is Drude's, unscreened. All electrons are taken to have one mean free path λ, which isn't calculated. Correlations that make electrons heavier are left out."], "structure": {"cell": {"a": 5.39, "c": 9.609}, "sites": [["Ca", "1a", 0, 0, 0], ["Mg", "2c", "1/3", "2/3", 0], ["Mg", "2d", "1/3", "2/3", 0.5], ["Mg", "2e", 0, 0, 0.3471], ["Zn", "6i", 0.5, 0, 0.24]], "relaxed_in": "r²SCAN", "starting_structure": "a calculated one from the Alexandria database"}, "values": {"plasma_frequency_eV": 5.19, "rms_fermi_velocity_1e5_m_per_s": 7.99, "resistivity_times_mean_free_path_1e-16_ohm_m2": 15.5, "lowest_plasma_frequency_eV": 4.88, "highest_plasma_frequency_eV": 5.34, "resistivity_times_mean_free_path_along_best_axis_1e-16_ohm_m2": 15.1, "resistivity_times_mean_free_path_along_worst_axis_1e-16_ohm_m2": 16.5}, "ground_state": {"method": "r²SCAN", "program": "dft", "energy_above_hull_meV_per_atom": 24, "magnetic_order": "none"}, "notes_on_the_results": {"notes": ["The plasma frequency is 5.34 eV in the ab plane and 4.88 along c, with a root mean square of 5.19. On their own k-mesh, these sums have 0.30 states per eV and atom at the Fermi level.", "The resistivity times λ is 15.1 × 10⁻¹⁶ Ω m² in the ab plane and 16.5 along c, with a harmonic mean of 15.5.", "The remaining notes are on the crystal's structure and ground state.", "Another structure of this formula, one from Alexandria in space group Immm, lies 14 meV per atom below the crystal."]}, "run_times": {"this_property": ["r²SCAN single point with band energies (13 atoms, 256 k-points, bands at 36 k-points): 22 s on 4 vCPUs (AMD EPYC).", "r²SCAN single point with band energies, 8 runs (13 atoms, 256 k-points): from 7 s (bands at 198 k-points) to 29 s (bands at 1,140 k-points) on 16 vCPUs (AMD EPYC), summing to 2.1 min.", "BoltzTraP2, band interpolation and Boltzmann transport, 5 runs (13 atoms, 8 bands): from 10 s (36 irreducible k-points) to 21 s (1,140 irreducible k-points) on 4 vCPUs (Intel Xeon), summing to 80 s.", "Together these used 41 vCPU-minutes."]}}